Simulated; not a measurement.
{"formula": "Cr3TeI7", "space_group": "P3m1", "property": "relaxed structure and formation energy", "method": {"name": "r²SCAN+U+rVV10 (U = 1 eV on Cr)", "program": "our DFT code", "known_error": "On oxides and halides with a U in our tests, it missed measured formation enthalpies by 0.03 eV per atom and volumes by 2% on average. Its competing phases and elements may have used any of our builds. Put on one zero, their energies agreed within 0.13 meV per atom in nine of ten, but about one magnetic run in fifty ended in another state."}, "notes": ["A learned potential took the relaxation's first steps, and DFT finished it. No distortion of lower symmetry was looked for, except any that an order of spins or orbitals brings, so the crystal may be unstable against one.", "The values with spin–orbit coupling rest on a further run, with no atom moved and the spins started along c. All the others leave it out. In our tests on six compounds, our DFT code and VASP differed by 0.01 eV per atom on average in the coupling's effect on the formation energy.", "The hull is built from a list of measured and predicted phases of these elements, in the same method. Most of those were relaxed by a learned potential and then loosely by DFT, which in a few left the potential's cell as it was.", "The energies of the metals with a U, and of O₂, F₂ and Cl₂, each have a shift that is fitted to measured formation enthalpies.", "A label such as I1 counts that element's sites, in the structure's order.", "Our list of phases has no other structure of this formula, so none was compared.", "In our tests on five chlorides and bromides, the gap in r²SCAN with a U was up to 1.5 eV too narrow.", "With spin–orbit coupling a gap in r²SCAN+U+rVV10 is usually too narrow, so it needn't be nearer the real one than the gap without.", "r²SCAN+U+rVV10 can choose the wrong magnetic order, or give one to a crystal that really has none."], "structure": {"cell": {"a": 7.957, "c": 6.552}, "sites": [["Cr", "3d", 0.165, 0.835, 0], ["Te", "1a", 0, 0, 0.2286], ["I", "1b", "1/3", "2/3", 0.7512], ["I", "3d", 0.4967, 0.5033, 0.2355], ["I", "3d", 0.8376, 0.1624, 0.7608]], "relaxed_in": "r²SCAN+U+rVV10 (U = 1 eV on Cr)", "before_relaxation": {"source": "a calculated one, made by putting other elements into a structure from the Materials Project or the Crystallography Open Database and relaxing it with the learned potential PET-OMat", "space_group": "P3m1", "cell": {"a": 7.986, "c": 7.418}, "sites": [["Cr", "3d", 0.1646, 0.8354, 0], ["Te", "1a", 0, 0, 0.199], ["I", "1b", "1/3", "2/3", 0.7784], ["I", "3d", 0.4942, 0.5058, 0.2066], ["I", "3d", 0.8395, 0.1605, 0.7912]]}}, "values": {"formation_energy_eV_per_atom": -0.521, "energy_above_hull_meV_per_atom": 14, "band_gap_eV": 0.73, "gap_is_direct": false, "least_direct_gap_eV": 1.0, "density_g_per_cm3": 5.42, "volume_Å3_per_atom": 32.66, "magnetic_order": "ferromagnetic", "kind_of_order_is_decided_in_this_method": true, "net_moment_μB_per_formula_unit": 9.0, "formation_energy_with_spin_orbit_eV_per_atom": -0.509, "band_gap_with_spin_orbit_eV": 0.45, "dimensions_of_bonding": 2, "is_polar": true, "nearest_neighbours_Å": {"Cr–Te": 2.72, "Cr–I": 2.75}, "neighbours": {"Cr": "1 Te at 2.72 Å and 5 I (2 at 2.75, 2 at 2.76 and 1 at 2.84 Å) [CrTeI₅ octahedron]", "Te": "3 Cr at 2.72 Å", "I1": "3 Cr at 2.84 Å", "I2": "2 Cr at 2.76 Å (94° apart)", "I3": "2 Cr at 2.75 Å (92° apart)"}, "shortest_distances_of_other_pairs_Å": {"Cr–Cr": 3.94}, "lowest_mixture_of_other_formulas": [{"formula": "CrI3", "space_group": "P3_112", "share_of_atoms": 0.727, "formation_energy_eV_per_atom": -0.566, "structure_is_from": "the Materials Project"}, {"formula": "CrTeI", "space_group": "F-43m", "share_of_atoms": 0.273, "formation_energy_eV_per_atom": -0.454, "structure_is_from": "our own calculations"}], "energy_above_that_mixture_meV_per_atom": 14}, "notes_on_the_results": {"notes": ["Through its 1 Te and 5 I, Cr shares edges with 4 Cr.", "The strongest bonds, judged by their lengths, form layers, and the shortest contact between those is I–I at 4.06 Å.", "The formation energy is relative to Cr's fitted energy, trigonal Te and solid I₂.", "Occupations of the d shells' natural orbitals, out of 1 for each spin, with U = 1 eV on Cr: Cr, majority 0.99 × 3, 0.62, 0.51 and minority 0.23, 0.22, 0.07, 0.05 × 2.", "The band gap is indirect, from Γ to M. Both edges of the gap belong to the majority spin. The least direct gap within one spin lies at a point near k = (0.31, 0.14, 0.08). Here k is in the reciprocal axes of the conventional cell."]}, "run_times": {"relaxation_and_ground_state": ["Our DFT code, r²SCAN+U+rVV10 single point, 3 runs (11 atoms, spin-polarised): from 36 s (3×3×3 k-mesh) to 44 s (4×4×4 k-mesh, light settings) on 4 vCPUs (Intel Xeon), summing to 1.9 min.", "Our DFT code, r²SCAN+U+rVV10 single point, 12 runs (spin-polarised): from 6 s (11 atoms, 48 k-points, light settings) to 35 s (22 atoms, 32 k-points, light settings) on 16 vCPUs, summing to 5.0 min.", "Our DFT code, r²SCAN+U+rVV10 relaxation, 7 runs (spin-polarised): from 10 s (11 atoms, 3×3×3 k-mesh, 7 steps) to 78 s (22 atoms, 30 k-points, 4 steps) on 16 vCPUs, summing to 3.7 min.", "Our DFT code, r²SCAN+U+rVV10 single point with band energies, 3 runs (11 atoms, spin-polarised): from 18 s (48 k-points, bands at 13 k-points) to 61 s (144 k-points, bands at 51 k-points) on 16 vCPUs (Intel Xeon), summing to 1.8 min.", "Our DFT code, r²SCAN+U+rVV10+SOC single point with band energies, 2 runs (11 atoms, 48 k-points): 38 s (bands at 13 k-points) and 53 s (with a search for the band edges over many further k-points) on 16 vCPUs (Intel Xeon).", "Together these used 3.3 vCPU-hours."]}}